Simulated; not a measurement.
{"formula": "Ba4NdMn3O12", "space_group": "R-3m", "property": "magnetic moments under pressure", "method": {"name": "r²SCAN+U (U = 1.7 eV on Mn), from cells of slightly less and more volume with the shape and atoms relaxed, at 0 K", "program": "our DFT code", "known_error": "In our tests of r²SCAN on three strongly magnetic metals, the net moment's fall with pressure was within 12% of the measured one in two of them, but three times too small in YFe₂, and in 29 crystals whose d ln m/d ln V was 1 or more, another meta-GGA found no magnetic order in half, and typically differed by a factor of two in the rest; none of those tests used our PAW files with 4f in the core."}, "notes": ["The remaining notes are on the crystal's structure and ground state.", "Nd is calculated as trivalent, with its 4f electrons held in the core, so their moment and levels are left out. Its PAW file is pslibrary's, regenerated with an added f projector that was set by agreement with VASP.", "r²SCAN+U can choose the wrong magnetic order, or give one to a crystal that really has none."], "caution": "Some of these results are doubtful; see the notes after them.", "values": {"log_moment_slope_with_log_volume": 0.72, "hydrostatic_bulk_modulus_GPa": 113}, "structure": {"cell": {"a": 5.832, "c": 29.339}, "sites": [["Ba", "6c", 0, 0, 0.1309], ["Ba", "6c", 0, 0, 0.2769], ["Nd", "3a", 0, 0, 0], ["Mn", "3b", 0, 0, 0.5], ["Mn", "6c", 0, 0, 0.4127], ["O", "18h", 0.1458, 0.8542, 0.4592], ["O", "18h", 0.1545, 0.8455, 0.6184]], "relaxed_in": "r²SCAN+U (U = 1.7 eV on Mn)", "starting_structure": "a calculated one from the Materials Project"}, "ground_state": {"method": "r²SCAN+U", "program": "our DFT code", "energy_above_hull_meV_per_atom": 39, "magnetic_order_without_4f_moments": "ferromagnetic", "kind_of_order_is_decided_in_this_method": false}, "notes_on_the_results": {"notes": ["With 2% less and more volume (steps of 0.02 in ln V), and the shape and atoms relaxed, in the same magnetic order, the pressure changes by +2.33 and −2.19 GPa, which is a bulk modulus of 113 GPa. Each 1% of volume changes a by 0.35% and c by 0.31%.", "The integral of the spin density's size, which is 0.49 μB per atom, changes by −1.77% when squeezed and by +1.11% when stretched, so d ln m/d ln V is 0.72. The net moment changes by −0.134 and +0.088 μB per formula unit.", "Its elastic constants didn't settle whether the structure is mechanically stable, and these results are for it with its symmetry kept.", "The remaining notes are on the crystal's structure and ground state.", "The magnetic order is undecided, since the lowest states are too close to rank with confidence.", "The ground state's Fermi level lies about 0.1 eV below a gap of about 2.7 eV, with 1 hole between them for every 20 atoms. A functional without exact exchange, or a high symmetry, can spread out a carrier that the real crystal traps.", "The crystal comes out as a metal with its U, which suits insulators: a U favours moments, and an order of charges or orbitals that would open a gap can be missed."]}, "run_times": {"this_property": ["Our DFT code, r²SCAN+U relaxation in a fixed cell, 5 runs (20 atoms, 392 k-points, spin-polarised): from 42 s (2 steps) to 61 s (5 steps) on 16 vCPUs (AMD EPYC), summing to 4.3 min."]}}